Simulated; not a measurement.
{"formula": "VFe4Pt5", "space_group": "P4/mmm", "property": "altermagnetism and spin splitting", "method": {"name": "r²SCAN", "program": "dft", "known_error": "Its classing of a given order agreed with a second analysis for all 137 antiferromagnets in our tests, so it is as sure as the calculated order and structure."}, "notes": ["The values leave out spin–orbit coupling.", "The remaining notes are on the crystal's structure and ground state.", "r²SCAN puts the magnetic metals Cr, Fe and Co too low in energy beside many of their compounds, so one that has been made can seem unstable, most of all where that element is among its competing phases.", "r²SCAN can give a metal moments that are too large, or that the real one lacks, and can choose the wrong order."], "values": {"is_altermagnet": false, "largest_spin_moment_within_a_sphere_μB": 3.28}, "structure": {"cell": {"a": 2.722, "c": 18.79}, "sites": [["V", "1a", 0, 0, 0], ["Fe", "2g", 0, 0, 0.2017], ["Fe", "2g", 0, 0, 0.4005], ["Pt", "1d", 0.5, 0.5, 0.5], ["Pt", "2h", 0.5, 0.5, 0.0992], ["Pt", "2h", 0.5, 0.5, 0.3009]], "relaxed_in": "r²SCAN", "starting_structure": "a calculated one from the Alexandria database"}, "ground_state": {"method": "r²SCAN", "program": "dft", "energy_above_hull_meV_per_atom": 33, "magnetic_order": "antiferromagnetic"}, "notes_on_the_results": {"notes": ["In the calculated order, spins are parallel out to 7.47 Å, and opposed in all of the Fe1–Fe1 pairs at 7.58 Å and in none at 7.70 Å. An element's sites are numbered as they come in the structure. The real crystal's pattern can be another.", "It isn't an altermagnet, since a translation takes one spin's atoms to the other's, which makes the two spins' bands the same at every k-point. None of the orders that were searched is one."]}}